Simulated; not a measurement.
{"formula": "La3CoWO6S3", "space_group": "P6_3/m", "property": "effective masses", "method": {"name": "r²SCAN without spin–orbit coupling or phonons, as the bare bands' conductivity masses, averaged over each edge's carriers at 300 K", "program": "The DFT code and BoltzTraP2 26.3.1"}, "notes": ["A carrier's mass is the harmonic mean over directions.", "The distance to the next band is the least at one k-point, among the states within 0.1 eV of the edge.", "A density-of-states mass gives the effective density of states at 300 K, and can lie under the conductivity mass where a band isn't parabolic.", "Values are capped at 50 mₑ. A heavier mass is only rough, and the interpolation's noise can make it far too light.", "Coordinates of k are in the reciprocal axes of the conventional cell.", "The remaining notes are on the crystal's structure and ground state.", "The gap in r²SCAN is typically 20 to 30% too narrow, by our tests."], "caution": "Some of these results are doubtful; see the notes after them.", "values": {"electron_mass_mₑ": 3.0, "electron_masses_by_direction_mₑ": {"in the ab plane": 12, "along c": 1.2}, "electron_density_of_states_mass_mₑ": 8.8, "effective_density_of_conduction_states_at_300_K_per_cm3": 6.5e+20, "conduction_bottom_at": "near k = (0.49, 0, 0.26)", "distance_to_the_next_conduction_band_eV": 0.0, "hole_mass_mₑ": 13, "hole_masses_by_direction_mₑ": {"in the ab plane": "over 50", "along c": 4.7}, "hole_density_of_states_mass_mₑ": 11, "effective_density_of_valence_states_at_300_K_per_cm3": 8.7e+20, "valence_top_at": "Γ", "distance_to_the_next_valence_band_eV": 0.04}, "structure": {"cell": {"a": 9.385, "c": 5.539}, "sites": [["La", "6h", 0.4055, 0.09, 0.25], ["Co", "2b", 0, 0, 0], ["W", "2c", "1/3", "2/3", 0.25], ["O", "12i", 0.1626, 0.5265, 0.0259], ["S", "6h", 0.0441, 0.8318, 0.25]], "relaxed_in": "r²SCAN", "starting_structure": "a calculated one from the Alexandria database"}, "ground_state": {"method": "r²SCAN", "program": "dft", "energy_above_hull_meV_per_atom": 0, "magnetic_order": "none"}, "notes_on_the_results": {"notes": ["Holes, whose edge lies at Γ: 71 mₑ in the ab plane and 4.72 along c, with a harmonic mean of 12.5. Their density-of-states mass, with all bands and valleys, is 10.6 mₑ. At the edge's own wavevector, the next band lies 0.04 eV lower. Among the states within 0.1 eV of the edge, that vertical distance is no smaller."], "on_the_method": {"known_error": "We have no test on bands as narrow as its holes', whose masses depend strongly on the functional, and whose real carriers often hop as small polarons."}}, "run_times": {"this_property": ["r²SCAN single point with band energies, 5 runs (28 atoms, 36 k-points): from 13 s (bands at 25 k-points) to 59 s (bands at 320 k-points) on 16 vCPUs (AMD EPYC), summing to 3.1 min.", "r²SCAN single point with band energies (28 atoms, 36 k-points, bands at 1 k-point): 17 s on 4 vCPUs (AMD EPYC).", "BoltzTraP2, band interpolation and Boltzmann transport (28 atoms, 10 bands, 407 irreducible k-points): 7 s on 4 vCPUs (AMD EPYC).", "Together these used 51 vCPU-minutes."]}}